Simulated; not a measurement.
{"formula": "BaCuGaGe2", "space_group": "I-4m2", "property": "orbital make-up of the electronic states", "method": {"name": "r²SCAN, with Löwdin's projections of the states", "program": "our DFT code", "known_error": "In our tests on 61 crystals, our DFT code and VASP agreed within 0.05 eV on a centre and 1 point on a share nine times in ten, but another choice of orbitals often changes a share by 10 to 60% of itself, and typically moves a centre by 0.1 eV, or by 0.3 for an early metal's d and 0.7 for a metal's p."}, "notes": ["Our DFT code projects the states on free atoms' orbitals, made orthogonal by Löwdin's method, and our own script averages over energy, so counts and shares are approximate.", "A shell's centre is the mean energy of the middle 80% of its filled states, over all its element's atoms, and its marks are the means around their 10% and 90% points. Its count includes its share of the bonds, so a formally empty shell has one too.", "Energies are from the Fermi level, and states are counted down to −12 eV, or −17 for Ba 5p, Ga 4s, Ga 4p, Ge 4s and Ge 4p. A shell may have gaps between its marks, so its centre is a mean and needn't be a level. Weight in a distant band can pull a mark far out, and the centre too.", "Densities of states are of both spins, and are converged to about 5%, except beside narrow peaks and in dips. Those at the Fermi level are averaged over about 0.1 eV, so beside a steep edge they take in its tail.", "The rest of the states lies in shells that aren't named, such as most elements' outer s, or in no orbital, as between the atoms. Most metals' empty p shells aren't projected on, so their neighbours' counts and shares take in part of that weight.", "The empty d shell of Ba is projected on for the shares, and not for the counts.", "The d shell of Ba is wide enough to take in part of the neighbours' states, so its weight at the Fermi level can be too high.", "These states are calculated without spin–orbit coupling, which would split Ba 5p."], "values": {"filled_shells": {"Ba 5p": {"electrons_per_atom": 5.9, "centre_eV": -13.71, "lower_mark_eV": -14.0, "upper_mark_eV": -12.1}, "Cu 3d": {"electrons_per_atom": 9.8, "centre_eV": -3.04, "lower_mark_eV": -3.6, "upper_mark_eV": -2.2}, "Ga 4s": {"electrons_per_atom": 1.2, "centre_eV": -6.82, "lower_mark_eV": -10.7, "upper_mark_eV": -1.8}, "Ga 4p": {"electrons_per_atom": 2.2, "centre_eV": -4.55, "lower_mark_eV": -10.6, "upper_mark_eV": -1.3}, "Ge 4s": {"electrons_per_atom": 1.4, "centre_eV": -8.84, "lower_mark_eV": -11.0, "upper_mark_eV": -3.8}, "Ge 4p": {"electrons_per_atom": 3.2, "centre_eV": -3.13, "lower_mark_eV": -7.6, "upper_mark_eV": -0.8}}, "states_at_the_fermi_level_per_eV_per_atom": 0.18, "mean_states_per_eV_per_atom_in_ranges_from_the_fermi_level": {"−1.5 to 0 eV": 0.4, "−0.3 to 0 eV": 0.24, "0 to 0.3 eV": 0.19, "0 to 1.5 eV": 0.36}, "shares_at_the_fermi_level_percent": {"Ge 4p": 46, "Ba 5d": 14, "Ga 4p": 8, "Cu 3d": 8, "Ga 4s": 8, "Ge 4s": 5, "the rest": 11}, "states_at_the_fermi_level_per_eV_per_atom_of_its_element": {"Ba 5d": 0.12, "Cu 3d": 0.075, "Ga 4s": 0.074, "Ga 4p": 0.076, "Ge 4s": 0.021, "Ge 4p": 0.21}}, "structure": {"cell": {"a": 4.503, "c": 10.422}, "sites": [["Ba", "2a", 0, 0, 0], ["Cu", "2c", 0, 0.5, 0.25], ["Ga", "2d", 0, 0.5, 0.75], ["Ge", "4e", 0, 0, 0.3748]], "relaxed_in": "r²SCAN", "starting_structure": "a calculated one from the Alexandria database"}, "ground_state": {"method": "r²SCAN", "program": "our DFT code", "energy_above_hull_meV_per_atom": 65, "magnetic_order": "none"}, "notes_on_the_results": {"notes": ["Within 1.5 eV of the Fermi level the density of states, per eV and atom and averaged over about 0.1 eV, is highest (0.73) at −1.35 eV. It stays above half of that from −1.53 to −0.68 eV, which reaches beyond those 1.5 eV. Within 1.5 eV of the Fermi level it is lowest (0.17) at +0.05 eV."]}, "run_times": {"this_property": ["Our DFT code, r²SCAN single point with density of states, 2 runs (5 atoms, 9×9×9 k-mesh, 16×16×16 k-mesh for the density of states): 60 to 68 s each on 4 vCPUs (AMD EPYC).", "Of these, the runs added for the analysis of the shells (methods run: r²SCAN) used 4.5 vCPU-minutes.", "Of these, the runs added for the analysis of the Fermi level (methods run: r²SCAN) used 4.0 vCPU-minutes.", "A calculation may also rest on runs that weren't added for it."]}}